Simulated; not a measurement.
{"formula": "NaBiGe2Cl8", "space_group": "P-1", "property": "spin–orbit splittings at the band edges", "method": {"name": "r²SCAN with spin–orbit coupling", "program": "dft", "known_error": "In our tests on 11 semiconductors with no atom heavier than tellurium, r²SCAN's split-off energies were typically 5% under the measured ones (in Carrier and Wei, arXiv:cond-mat/0403409), while its gaps are usually too narrow, and its spin splittings have had only one test against measurement (Sakano et al., arXiv:1205.3005)."}, "notes": ["The bands, and so the gap, were made self-consistent with spin–orbit coupling, with no atom moved.", "The crystal has an inversion, which with time reversal keeps every level twofold, so no band's spins are split.", "Coordinates of k are in the reciprocal axes of the conventional cell.", "The remaining notes are on the crystal's structure and ground state.", "Without spin–orbit coupling, the gap in r²SCAN+rVV10 of a compound of Pb, Bi or Po can be far wider than the real one, as it is in PbTe and Bi₂Te₃.", "With spin–orbit coupling a gap in r²SCAN+rVV10 is usually too narrow, so it needn't be nearer the real one than the gap without."], "values": {"r²SCAN_gap_without_the_coupling_eV": 2.93, "r²SCAN_gap_with_the_coupling_eV": 2.14, "valence_top_at": "zone-boundary point k = (0, 0, 0.5)", "conduction_bottom_at": "zone-boundary point k = (0, 0.5, 0)", "valence_spin_splitting_meV": 0, "valence_spin_splitting_coefficient_α_eV_Å": 0, "conduction_spin_splitting_meV": 0, "conduction_spin_splitting_coefficient_α_eV_Å": 0}, "structure": {"cell": {"a": 6.021, "b": 6.591, "c": 8.251, "alpha": 89.21, "beta": 89.78, "gamma": 88.55}, "sites": [["Na", "1a", 0, 0, 0], ["Bi", "1b", 0, 0, 0.5], ["Ge", "2i", 0.4821, 0.4691, 0.2404], ["Cl", "2i", 0.2215, 0.8147, 0.2551], ["Cl", "2i", 0.2742, 0.8729, 0.7453], ["Cl", "2i", 0.2488, 0.3395, 0.4639], ["Cl", "2i", 0.2634, 0.3446, 0.0369]], "relaxed_in": "r²SCAN+rVV10", "starting_structure": "a calculated one from the Alexandria database"}, "ground_state": {"method": "r²SCAN+rVV10", "program": "dft", "energy_above_hull_meV_per_atom": 35, "magnetic_order": "none"}, "notes_on_the_results": {"notes": ["Without the coupling, the conduction edge at the zone-boundary point k = (0, 0.5, 0) has three levels within 816 meV. With it, the second pair of levels there lies 1.22 eV higher than the first, and the third 1.86 eV higher. The closest fit to one threefold level has a split-off energy of 1.43 eV. That doesn't count as a value, since levels so far apart may be unrelated, and fit by chance.", "Without the coupling, the valence edge isn't a threefold level that lies clear of the other bands, so it gets no split-off energy."]}, "run_times": {"this_property": ["r²SCAN single point (12 atoms, 32 k-points): 13 s on 4 vCPUs (Intel Xeon).", "r²SCAN single point (12 atoms, 108 k-points): 8 s on 16 vCPUs (Intel Xeon).", "r²SCAN single point with band energies, 2 runs (12 atoms, 32 k-points): 3 s (bands at 38 k-points) and 6 s (bands at 112 k-points) on 16 vCPUs (AMD EPYC).", "r²SCAN single point with band energies, 2 runs (12 atoms, 32 k-points, bands at 15 k-points): 19 s each on 4 vCPUs (Intel Xeon).", "r²SCAN+SOC single point with band energies (12 atoms, 32 k-points, with a search for the band edges over many further k-points): 19 s on 16 vCPUs (Intel Xeon).", "Together these used 13 vCPU-minutes."]}}